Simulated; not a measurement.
{"material": "amorphous SiO₂/largely crystalline HfO₂ with an oxide layer of 75% V and 25% Tc", "family": "dipole layers between amorphous silica and largely crystalline hafnia", "design": {"dopant": "Tc", "codopant": "V", "share": 75}, "added_cations_1e14_per_cm2": {"Tc": 1.81, "V": 5.44}, "method": "Learned potentials made this structure. NEP89 quenched the two films, and PET-MAD relaxed them, and then, with every mass set to 25 u, melted the middle of the stack at 5000 K, held it at 3200 K for 4.5 ps, cooled it to 1400 K in 9 ps and then to 100 K, and relaxed it. r²SCAN at 500 eV (PAW, Γ point, dipole correction) then relaxed it for up to 12 steps, towards 0.12 eV/Å. Atoms tagged 0 stayed where the potentials put them, and those tagged 2 moved as one body. The undoped stacks' and crystalline oxides' values were calculated beforehand in the DFT code, with the same PAW files. A threshold shift is the vacuum step of a blank, which is the same stack with a layer of HfO₂, less this stack's. In trials with Tc alone, no chain of bonds joined the silica to the hafnia in 8 of 11 cells. The shift of such a cell is that of two separate faces with the oxide between them, and not of a bonded gate stack.", "check_against_measurements": "This method missed its check: for six elements, differences between mean shifts were 0.32 V off, where 0.25 was allowed and predicting no change gives 0.44. That supports a large change's direction, and not its size. The other quantities are unchecked. No measured shift was compared for Tc. No measured shift was compared for V.", "limits": "There is no silicon channel, gate metal or fixed charge, and the layer was put at the interface by hand. The potentials have no explicit long-range electrostatics. PET-MAD's energies favour large dipoles more than r²SCAN's do, so it probably exaggerates differences between layers. The slab's free faces can set its gap. The melt's height is fixed by an assumed volume for each oxide, which the added thickness mostly repeats.", "note": "This is one small glass. Its step scatters from glass to glass by 0.6 to 1.2 V, depending on the layer, so only the mean of many is a prediction. A state's shares are as the DFT code divides it among the atoms, and another division would give other shares.", "zero_of_the_shifts": "The blank only adds HfO₂ to HfO₂, which should shift nothing, yet its vacuum step lies 0.26 ± 0.05 V from that of the stack with no layer, for an unknown cause. So the zero of these shifts is unsure by about that much, and those from the blank were mostly more negative than the measured ones. This layer's mean shift is negative from the blank and positive from the stack with no layer, so the calculation doesn't show which way it moves a threshold.", "r2SCAN": {"vacuum_step_hafnia_less_silica_eV": -0.542, "slab_gap_eV": 0.304, "highest_filled_state_shares": {"O": 0.94, "Si": 0.0, "Hf": 0.06, "V": 0.0, "Tc": 0.0}, "lowest_empty_state_shares": {"O": 0.45, "Si": 0.0, "Hf": 0.02, "V": 0.06, "Tc": 0.47}, "threshold_shift_V": -0.809, "largest_force_left_eV_per_angstrom": 0.104, "dopants": {"Tc": {"effective_coordination_number": 4.04, "oxygen_bond_angstrom": 1.743, "share_of_its_oxygens_on_Si": 0.0, "share_of_its_oxygens_on_Hf": 0.67}, "V": {"effective_coordination_number": 3.58, "oxygen_bond_angstrom": 1.693, "share_of_its_oxygens_on_Si": 0.36, "share_of_its_oxygens_on_Hf": 0.23}}, "Si_O_Si_bridges": 44, "oxygens_on_one_Si": 8, "O_O_bonds": 0}, "structure_from_the_learned_potentials": {"cell_angstrom": [10.5, 10.5, 31.0], "elements": "O O O O Si O O Si O Si O Si O O O O O Si Si O O Si Si Si O Si O O O Si O O O Si Si O O O Si O Si O O Si O Si O O Si O O O O O Si O O O O O O Si O Si Si O O O Si O O Si O O Hf O O O O O Hf O Hf Hf O O O Hf Hf O Hf Hf O O Hf Hf O O O O O O O O O Hf O O Hf Hf O O O O O O O Hf O O O Hf Hf Hf O Hf Hf O O O Hf O O O Hf O O O Hf O Hf O Hf O O O O O O O V O O O O O V V O O O Tc O O O O Tc V O O V O O V", "tags": "111010101100111010101010011111110101000001110000000000011001110011110001112212122212112122222111111122121221212212112121112111222212211221112122111111111111111111111111111111", "positions_angstrom": [[3.298, 0.498, 14.468], [7.501, 4.97, 12.015], [10.044, 1.577, 12.283], [5.884, 2.443, 5.772], [0.212, 0.148, 12.687], [0.564, 1.267, 5.686], [6.686, 9.018, 13.409], [8.22, 1.629, 8.572], [8.525, 5.867, 9.628], [4.024, 5.107, 10.673], [4.979, 0.571, 7.537], [3.121, 4.092, 7.954], [4.05, 9.12, 12.717], [0.355, 9.743, 9.605], [9.892, 9.426, 11.969], [8.508, 2.124, 5.532], [8.358, 8.359, 10.008], [9.2, 8.319, 6.149], [1.404, 8.517, 9.246], [8.0, 7.351, 5.543], [5.62, 1.108, 10.015], [5.835, 0.018, 8.79], [7.098, 5.446, 13.533], [1.862, 1.843, 9.049], [3.276, 1.653, 5.903], [4.345, 7.791, 9.351], [8.51, 1.96, 10.114], [3.175, 4.937, 9.315], [9.569, 6.531, 11.968], [9.869, 6.446, 13.568], [9.767, 4.01, 11.114], [0.478, 7.488, 10.142], [7.012, 6.582, 7.82], [8.828, 5.336, 11.126], [3.934, 6.487, 6.441], [2.943, 8.503, 9.789], [9.583, 1.3, 7.768], [5.411, 6.386, 5.747], [4.66, 1.943, 6.721], [0.157, 7.94, 5.5], [6.974, 6.236, 6.218], [2.584, 3.313, 13.796], [3.156, 1.82, 9.958], [9.858, 2.409, 10.905], [1.915, 0.639, 7.957], [9.534, 1.0, 6.165], [1.792, 3.168, 8.086], [2.84, 7.321, 5.582], [8.152, 7.243, 8.78], [7.395, 0.229, 8.384], [2.162, 9.77, 5.696], [4.149, 7.168, 7.883], [7.429, 4.682, 5.9], [3.195, 5.057, 6.666], [1.643, 8.293, 6.079], [4.227, 1.299, 12.213], [4.786, 6.568, 10.38], [9.048, 9.944, 5.898], [7.467, 2.858, 7.814], [5.824, 6.46, 13.37], [4.803, 3.653, 10.917], [3.351, 0.081, 12.869], [4.41, 3.12, 7.81], [1.981, 0.748, 6.312], [4.514, 2.022, 10.783], [0.62, 2.0, 10.021], [5.467, 8.992, 9.226], [5.553, 3.677, 19.853], [7.337, 3.072, 6.206], [9.196, 7.953, 7.752], [1.437, 8.235, 7.676], [9.89, 8.711, 10.515], [2.101, 2.403, 16.377], [0.246, 5.94, 21.306], [2.17, 0.61, 25.072], [0.418, 7.009, 25.497], [7.455, 3.473, 21.683], [2.174, 9.857, 23.488], [0.697, 8.537, 21.81], [5.671, 9.864, 23.485], [9.17, 0.612, 25.07], [5.671, 7.338, 23.686], [9.06, 4.817, 21.446], [5.67, 0.614, 25.069], [9.135, 1.986, 19.827], [1.758, 9.07, 16.15], [5.67, 2.088, 23.679], [3.908, 7.48, 19.998], [7.422, 8.451, 23.968], [7.421, 4.569, 25.442], [5.67, 5.864, 25.073], [0.422, 3.197, 23.97], [3.922, 4.568, 25.445], [2.309, 3.636, 19.799], [7.26, 7.715, 20.133], [4.026, 2.196, 20.316], [3.933, 5.995, 21.594], [3.924, 8.686, 21.77], [0.092, 6.117, 18.159], [1.813, 0.067, 12.324], [0.421, 4.567, 25.442], [9.171, 7.332, 23.676], [2.154, 8.859, 19.7], [7.424, 7.011, 25.495], [7.19, 8.811, 21.786], [7.422, 3.201, 23.968], [2.171, 7.33, 23.682], [9.137, 7.857, 19.62], [3.92, 8.449, 23.972], [0.513, 2.082, 20.329], [7.421, 9.819, 25.443], [0.419, 9.816, 25.439], [7.549, 6.11, 21.479], [2.171, 2.08, 23.681], [3.855, 0.716, 21.687], [3.858, 7.527, 17.962], [3.919, 7.01, 25.5], [7.274, 2.501, 19.507], [9.172, 2.083, 23.681], [4.898, 10.313, 17.326], [0.417, 3.503, 21.76], [2.174, 4.983, 21.372], [3.92, 3.2, 23.97], [5.701, 4.974, 21.337], [7.061, 8.367, 17.59], [0.549, 7.583, 20.085], [2.17, 5.86, 25.074], [5.67, 4.616, 23.487], [3.92, 1.76, 25.496], [3.922, 9.818, 25.446], [2.108, 10.081, 21.344], [7.42, 1.761, 25.494], [9.168, 9.86, 23.485], [0.045, 0.012, 14.295], [5.534, 10.033, 21.422], [9.172, 4.61, 23.484], [0.421, 1.758, 25.5], [7.05, 2.909, 17.494], [3.649, 8.837, 16.67], [0.516, 0.72, 21.64], [9.17, 5.863, 25.068], [0.494, 3.392, 18.13], [0.422, 8.446, 23.968], [2.173, 4.609, 23.489], [3.001, 5.338, 11.91], [0.49, 5.251, 13.671], [8.704, 4.54, 19.38], [2.261, 1.132, 19.776], [7.194, 10.457, 15.792], [5.694, 6.41, 19.859], [9.781, 4.728, 18.022], [4.882, 8.318, 15.247], [7.491, 0.462, 18.469], [5.571, 8.952, 19.751], [3.856, 3.48, 21.851], [6.821, 4.212, 14.561], [0.209, 9.098, 15.364], [7.097, 4.232, 16.367], [3.895, 2.596, 18.162], [9.593, 9.126, 16.48], [4.64, 2.694, 15.488], [2.435, 3.51, 17.861], [8.408, 6.181, 14.2], [8.846, 4.727, 16.57], [5.919, 1.225, 20.329], [2.94, 5.944, 14.55], [6.675, 10.002, 17.308], [5.365, 8.189, 13.594], [6.245, 5.405, 16.97], [0.048, 7.729, 14.253], [2.24, 5.018, 13.484], [2.811, 4.986, 17.255], [2.212, 6.324, 19.857], [3.219, 2.203, 15.018]]}, "structure_after_r2SCAN": {"cell_angstrom": [10.5, 10.5, 31.0], "elements": "O O O O Si O O Si O Si O Si O O O O O Si Si O O Si Si Si O Si O O O Si O O O Si Si O O O Si O Si O O Si O Si O O Si O O O O O Si O O O O O O Si O Si Si O O O Si O O Si O O Hf O O O O O Hf O Hf Hf O O O Hf Hf O Hf Hf O O Hf Hf O O O O O O O O O Hf O O Hf Hf O O O O O O O Hf O O O Hf Hf Hf O Hf Hf O O O Hf O O O Hf O O O Hf O Hf O Hf O O O O O O O V O O O O O V V O O O Tc O O O O Tc V O O V O O V", "tags": "111010101100111010101010011111110101000001110000000000011001110011110001112212122212112122222111111122121221212212112121112111222212211221112122111111111111111111111111111111", "positions_angstrom": [[3.271, 0.601, 14.571], [7.53, 5.056, 12.11], [10.025, 1.62, 12.281], [5.884, 2.443, 5.772], [0.179, 0.195, 12.704], [0.564, 1.267, 5.686], [6.702, 9.265, 13.49], [8.22, 1.629, 8.572], [8.494, 5.882, 9.66], [4.035, 5.093, 10.658], [4.979, 0.571, 7.537], [3.121, 4.092, 7.954], [4.05, 9.256, 12.799], [0.361, 9.768, 9.586], [9.901, 9.47, 11.946], [8.508, 2.124, 5.532], [8.364, 8.374, 10.001], [9.2, 8.319, 6.149], [1.41, 8.537, 9.239], [8.0, 7.351, 5.543], [5.602, 1.078, 10.04], [5.835, 0.018, 8.79], [7.153, 5.654, 13.59], [1.862, 1.843, 9.049], [3.276, 1.653, 5.903], [4.34, 7.795, 9.348], [8.511, 1.97, 10.108], [3.166, 4.937, 9.314], [9.616, 6.565, 11.952], [9.96, 6.541, 13.542], [9.744, 4.032, 11.111], [0.481, 7.513, 10.13], [7.012, 6.582, 7.82], [8.83, 5.37, 11.158], [3.934, 6.487, 6.441], [2.947, 8.523, 9.784], [9.583, 1.3, 7.768], [5.411, 6.386, 5.747], [4.66, 1.943, 6.721], [0.157, 7.94, 5.5], [6.974, 6.236, 6.218], [2.556, 3.406, 14.076], [3.155, 1.819, 9.96], [9.851, 2.436, 10.898], [1.915, 0.639, 7.957], [9.534, 1.0, 6.165], [1.792, 3.168, 8.086], [2.84, 7.321, 5.582], [8.152, 7.243, 8.78], [7.395, 0.229, 8.384], [2.162, 9.77, 5.696], [4.149, 7.168, 7.883], [7.429, 4.682, 5.9], [3.195, 5.057, 6.666], [1.643, 8.293, 6.079], [4.189, 1.399, 12.255], [4.763, 6.571, 10.386], [9.048, 9.944, 5.898], [7.467, 2.858, 7.814], [5.907, 6.68, 13.373], [4.842, 3.655, 10.866], [3.326, 0.203, 12.956], [4.41, 3.12, 7.81], [1.981, 0.748, 6.312], [4.512, 2.029, 10.786], [0.622, 2.026, 10.026], [5.474, 8.984, 9.211], [5.597, 4.468, 20.005], [7.337, 3.072, 6.206], [9.196, 7.953, 7.752], [1.437, 8.235, 7.676], [9.896, 8.74, 10.499], [2.234, 2.494, 16.73], [0.353, 6.741, 21.53], [2.219, 1.391, 25.189], [0.466, 7.789, 25.613], [7.559, 4.271, 21.76], [2.222, 10.637, 23.604], [0.764, 9.318, 21.934], [5.72, 10.645, 23.601], [9.218, 1.392, 25.187], [5.719, 8.118, 23.802], [9.141, 5.704, 21.588], [5.719, 1.394, 25.185], [9.086, 2.424, 19.913], [1.688, 9.231, 16.201], [5.719, 2.868, 23.795], [3.96, 8.26, 20.098], [7.47, 9.231, 24.085], [7.47, 5.349, 25.558], [5.718, 6.644, 25.19], [0.47, 3.977, 24.087], [3.97, 5.348, 25.561], [2.668, 4.598, 19.73], [7.303, 8.507, 20.196], [4.129, 2.985, 20.483], [3.995, 6.792, 21.72], [3.965, 9.466, 21.892], [0.272, 6.667, 18.325], [1.794, 0.151, 12.404], [0.469, 5.347, 25.558], [9.22, 8.113, 23.792], [2.194, 9.67, 19.807], [7.472, 7.791, 25.612], [7.233, 9.595, 21.855], [7.47, 3.981, 24.084], [2.219, 8.11, 23.799], [9.212, 8.464, 19.758], [3.968, 9.229, 24.089], [0.419, 2.781, 20.43], [7.469, 10.599, 25.56], [0.468, 10.597, 25.555], [7.584, 6.908, 21.574], [2.219, 2.86, 23.797], [3.875, 1.494, 21.779], [3.878, 8.14, 18.066], [3.967, 7.79, 25.617], [7.353, 3.28, 19.73], [9.22, 2.863, 23.797], [4.807, 10.758, 17.21], [0.479, 4.272, 21.768], [2.258, 5.76, 21.506], [3.968, 3.98, 24.086], [5.764, 5.795, 21.468], [7.151, 9.043, 17.936], [0.623, 8.346, 20.241], [2.218, 6.64, 25.19], [5.718, 5.396, 23.603], [3.968, 2.54, 25.613], [3.97, 10.598, 25.562], [2.167, 10.832, 21.48], [7.468, 2.542, 25.61], [9.216, 10.641, 23.602], [-0.05, 0.058, 14.302], [5.581, 10.793, 21.546], [9.22, 5.39, 23.601], [0.469, 2.538, 25.616], [7.136, 3.76, 17.707], [3.633, 9.209, 16.59], [0.586, 1.457, 21.743], [9.219, 6.643, 25.184], [0.635, 3.891, 18.365], [0.47, 9.226, 24.084], [2.221, 5.389, 23.606], [3.014, 5.227, 11.918], [0.534, 5.308, 13.674], [8.916, 5.126, 19.557], [2.293, 2.128, 19.792], [7.242, 10.854, 15.908], [5.742, 7.206, 19.972], [9.98, 5.282, 18.168], [4.92, 8.5, 15.299], [7.201, 1.288, 18.445], [5.556, 9.778, 19.829], [3.867, 4.267, 21.977], [6.854, 4.546, 14.747], [0.188, 9.134, 15.34], [7.363, 4.907, 16.463], [4.198, 3.214, 18.247], [9.505, 9.0, 16.368], [4.669, 2.743, 15.596], [2.607, 3.858, 18.044], [8.497, 6.378, 14.205], [9.175, 5.206, 16.647], [6.008, 2.029, 20.566], [3.0, 6.102, 14.463], [6.592, 10.583, 17.418], [5.412, 8.386, 13.654], [6.666, 6.246, 16.91], [0.222, 7.815, 14.15], [2.279, 5.068, 13.521], [2.741, 5.176, 17.046], [2.257, 7.114, 20.013], [3.207, 2.282, 15.259]]}, "run_times": ["melt and quench of 2 cells with the learned potential PET-MAD, 64 runs (174 atoms): 2,580 to 5,944 s each on 4 vCPUs (AMD EPYC, Intel Xeon).", "r²SCAN relaxation, 127 runs (174 atoms): 127 to 1,290 s each on 16 vCPUs (AMD EPYC, Intel Xeon).", "HSE06 single point, 4 runs (174 atoms): 1,443 to 2,003 s each on 16 vCPUs (Intel Xeon)."]}